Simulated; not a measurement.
{"formula": "Pr2ZrS5", "space_group": "Pnma", "property": "refractive index and optical absorption", "method": {"name": "r²SCAN by independent particles, moved to HSE06's gap, without excitons, local fields, phonons or spin–orbit coupling", "program": "our DFT code"}, "notes": ["The 4f electrons of Pr are held in the core, so every transition from or to them is missing, and the real crystal can absorb light below these onsets.", "The onsets share the error of HSE06's gap. In our tests on six semiconductors with 4f electrons in the core, HSE06's gap was narrower than the measured one, mostly an edge of absorption, by 0.35 eV on average and by up to 0.6.", "The remaining notes are on the crystal's structure and ground state.", "Pr is calculated as trivalent, with its 4f electrons held in the core, so their moment and levels are left out. Its PAW file is pslibrary's, regenerated with an added f projector that was set by agreement with VASP.", "The gap in r²SCAN is typically 20 to 30% too narrow, by our tests."], "caution": "Some of these results are doubtful; see the notes after them.", "values": {"refractive_index_at_long_wavelengths": 2.8, "electronic_permittivity": 7.86, "refractive_index_at_589_nm": 3.07, "refractive_index_at_589_nm_by_polarisation": {"along a": 3.03, "along b": 3.17, "along c": 3.01}, "birefringence_at_long_wavelengths": 0.096, "birefringence_at_589_nm": 0.16, "abbe_number": null, "onset_of_direct_absorption_at_1_per_μm_eV": 2.4, "onset_above_band_gap_eV": 0.6, "onset_of_direct_absorption_at_10_per_μm_eV": 3.0, "direct_absorption_at_589_nm_per_μm": 0.075, "efficiency_of_an_ideal_solar_cell_0.5_μm_thick_by_direct_absorption_percent": 11.5}, "structure": {"cell": {"a": 11.704, "b": 8.072, "c": 7.43}, "sites": [["Pr", "8d", 0.1754, 0.0007, 0.0382], ["Zr", "4c", 0.4919, 0.25, 0.0742], ["S", "4c", 0.2058, 0.25, 0.3248], ["S", "4c", 0.3153, 0.25, 0.8457], ["S", "4c", 0.4955, 0.25, 0.4424], ["S", "8d", 0.0836, 0.0348, 0.6661]], "relaxed_in": "r²SCAN", "starting_structure": "a calculated one from the Materials Project"}, "ground_state": {"method": "r²SCAN", "program": "our DFT code", "energy_above_hull_meV_per_atom": 0, "magnetic_order_without_4f_moments": "none"}, "notes_on_the_results": {"notes": ["Every transition is moved up by 0.45 eV, which makes the least direct gap 1.81 eV, as in HSE06. That is also its band gap.", "The transition across r²SCAN's least direct gap, at Γ, is weak: its Kane energy 2|p|²/m is 0.03 eV, as a mean over polarisations (0.00 along a, 0.00 along b and 0.08 along c). The first transition at that point whose mean Kane energy is 1 eV or more lies 1.08 eV higher.", "Direct absorption that is under 1 per μm, but can still matter in a thick piece, begins at the least direct gap of 1.81 eV.", "Some polarisation reaches 1 per μm at 2.29 eV, and at 2.58 eV all of them do, a spread of 0.29 eV. By axis, it is first reached at 2.58 eV along a, 2.29 eV along b and 2.41 eV along c.", "Up to 9 eV, the mean ε₂, smoothed, has a peak of 13 at 5.4 eV.", "Light of 589 nm lies above the direct gap, so the index there is the real part of a complex one, which we haven't tested and which can change fast with the wavelength. The mean index rises by 0.2786 from 656 to 486 nm, for an Abbe number of 7.4, which doesn't count, since the crystal absorbs at or near those wavelengths.", "Sunlight (AM1.5G) offers 19.4 mA/cm² above the band gap of 1.81 eV, of which a film 500 nm thick on a mirror, with no reflection at its front, absorbs 8.4. With only the radiative loss of a perfect absorber with that gap, a film's efficiency would be 11.5%."], "on_the_method": {"known_error": "We have no test with 4f electrons held in the core, and in our tests on 54 other crystals with direct gaps over 1.2 eV, it missed the refractive index measured below the gap by 3% on average."}}, "run_times": {"this_property": ["Our DFT code, HSE06 single point with band energies (32 atoms, 24 k-points, bands at 1 k-point): 5.5 min on 32 vCPUs (AMD EPYC).", "Our DFT code, r²SCAN single point with independent-particle optics (32 atoms, 24 k-points, 192 empty bands): 10 min on 16 vCPUs (AMD EPYC).", "Our DFT code, r²SCAN single point with independent-particle optics (32 atoms, 24 k-points, 1 k-point for the optics, 106 empty bands): 56 s on 4 vCPUs (AMD EPYC).", "Together these used 5.6 vCPU-hours."]}}